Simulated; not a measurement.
{"formula": "Rb2Sc2Bi2S", "space_group": "I4/mmm", "property": "optical response and colour of a metal", "method": {"name": "r²SCAN+rVV10", "program": "dft", "known_error": "In our tests on 21 metals, its reflectance near 633 nm missed the measured one by 4 percentage points in the median, but by 19 to 28 in copper, TiN and AuAl₂, and in an earlier test by 38 in VN."}, "notes": ["The spectrum is that of independent particles, without local fields or spin–orbit coupling. The free electrons' damping isn't calculated, but taken as 0.1 eV. The transitions between bands are smeared by 0.1 eV, and their lifetimes, which would smooth peaks and dips, are left out.", "A reflectance is a flat surface's at normal incidence, and the colour is that of its mirror reflection in daylight. They and ε are means over polarisations. The film is free-standing and has that mean ε, and the sunlight is AM1.5G. The sphere is far smaller than the wavelength, and a value for a range is a mean over photon energy. The dip is the lowest clear local minimum from 390 to 750 nm, and its place is only rough."], "caution": "Some of these results are doubtful; see the notes after them.", "values": {"unscreened_plasma_energy_of_free_electrons_eV": null, "polarisation_of_plasmon_and_onset": "none, as they are those of the mean ε", "lowest_plasmon_eV": null, "interband_onset_eV": null, "reflectance_percent": {"450 nm": 38, "550 nm": 37, "633 nm": 31, "650 nm": 32}, "permittivity_at_633_nm": {"ε1": 8.0, "ε2": 7.3}, "dip_in_reflectance": {"wavelength_nm": 630, "reflectance_percent": 31}, "interband_ε2": {"0.5 eV": 4.0, "0.75 eV": 4.2, "1 eV": 4.7, "1.25 eV": 8.1, "1.5 eV": 9.1, "2 eV": 7.3, "3 eV": 7.8, "5 eV": 4.8}, "colour_CIELAB": {"L*": 67, "a*": -5, "b*": -2, "C*": 5}, "sunlight_absorbed_by_an_opaque_piece_percent": 65, "daylight_through_a_10_nm_film_percent": 40, "width_of_hyperbolic_range_eV": 0.0, "absorption_of_a_small_sphere_in_water_um2_per_um3": {"400 to 700 nm": 15, "700 to 1350 nm": 4.2}, "mean_interband_ε2_from_800_to_2500_nm": 6.0}, "structure": {"cell": {"a": 4.96, "c": 18.55}, "sites": [["Rb", "4e", 0, 0, 0.1802], ["Sc", "4c", 0, 0.5, 0], ["Bi", "4e", 0, 0, 0.3935], ["S", "2a", 0, 0, 0]], "relaxed_in": "r²SCAN+rVV10", "starting_structure": "a calculated one from the Alexandria database"}, "ground_state": {"method": "r²SCAN+rVV10", "program": "dft", "energy_above_hull_meV_per_atom": 0, "magnetic_order": "none"}, "notes_on_the_results": {"notes": ["In this method it is a semimetal, whose few free carriers depend on how the Fermi level is smeared. Their plasma energy comes out about 1.3 eV (1.4 across c and 1.1 along c), which is too rough to count as a value, and the plasmon gets none either.", "Up to 8 eV, the mean ε₂ of the transitions between bands has local peaks of 9.1 at 1.5 eV, 11 at 2.5 eV, 11 at 3.5 eV and 6.1 at 5.2 eV. It is already over 1 at 0.3 eV, the lowest energy that is looked at, so no onset is given.", "At 633 nm, depending on the polarisation, it reflects 34% across c and 27% along c, a contrast of 6 points by the unrounded values.", "Between 0.5 and 5 eV, a small sphere of it in water absorbs with its most prominent peak at 1.88 eV, where its cross-section for each volume is 8.8 μm² per μm³ and ε is 7.2 + 9.0i. By 5 eV that cross-section has risen further, to 59. The sphere's plasmon needs ε₁ near −3.5 and a small ε₂.", "From 5.56 eV to 6.63 eV, ε₁ is negative for one polarisation and positive for another, and that is the widest of several such stretches. But to count as hyperbolic it has to be larger in size than ε₂ in both, and no such range is 0.05 eV wide. Within that stretch it comes nearest at 6.40 eV, where ε is 1.1 + 3.8i across c and −0.91 + 3.1i along c.", "The remaining notes are on the crystal's structure and ground state.", "Spin–orbit coupling takes the ground state's density of states at the Fermi level from 0.19 to 0.06 per eV per atom."]}, "run_times": {"this_property": ["r²SCAN+rVV10 single point with independent-particle optics (7 atoms, 243 k-points, 111 bands, k·p interpolation between the k-points): 82 s on 4 vCPUs (Intel Xeon)."]}}